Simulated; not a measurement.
{"formula": "C12H20Cl2ORuS", "space_group": "P-1", "property": "effective masses", "method": {"name": "r²SCAN+rVV10 without spin–orbit coupling or phonons, as the bare bands' conductivity masses, averaged over each edge's carriers at 300 K", "program": "The DFT code and BoltzTraP2 26.3.1"}, "notes": ["A carrier's mass is the harmonic mean over directions.", "The distance to the next band is the least at one k-point, among the states within 0.1 eV of the edge.", "A density-of-states mass gives the effective density of states at 300 K, and can lie under the conductivity mass where a band isn't parabolic.", "Values are capped at 50 mₑ. A heavier mass is only rough, and the interpolation's noise can make it far too light.", "Coordinates of k are in the reciprocal axes of the conventional cell.", "The remaining notes are on the crystal's structure and ground state.", "In a crystal of molecules, the gap in r²SCAN+rVV10 was typically 35 to 45% narrower than by G₀W₀ in our tests."], "values": {"electron_mass_mₑ": 6.1, "electron_masses_by_direction_mₑ": {"at 19° from a": 2.7, "at 12° from [01−1]": 10, "at 10° from [111]": 41}, "electron_density_of_states_mass_mₑ": 5.3, "effective_density_of_conduction_states_at_300_K_per_cm3": 3.1e+20, "conduction_bottom_at": "zone-boundary point k = (0, 0.5, −0.5)", "distance_to_the_next_conduction_band_eV": 0.11, "hole_mass_mₑ": 13, "hole_masses_by_direction_mₑ": {"at 13° from [011]": 6.4, "at 4° from a": 18, "at 9° from [01−1]": "over 50"}, "hole_density_of_states_mass_mₑ": 7.7, "effective_density_of_valence_states_at_300_K_per_cm3": 5.3e+20, "valence_top_at": "zone-boundary point k = (0, 0, 0.5)", "distance_to_the_next_valence_band_eV": 0.03}, "structure": {"cell": {"a": 7.693, "b": 9.149, "c": 10.727, "alpha": 108.56, "beta": 94.42, "gamma": 97.92}, "sites": [["Ru", "2i", 0.2066, 0.1849, 0.24], ["H", "2i", 0.0656, 0.3795, 0.6406], ["H", "2i", 0.0109, 0.8145, 0.4775], ["H", "2i", 0.0685, 0.646, 0.5116], ["H", "2i", 0.0498, 0.3647, 0.0359], ["H", "2i", 0.1224, 0.0889, 0.9435], ["H", "2i", 0.1476, 0.6504, 0.1222], ["H", "2i", 0.1932, 0.5711, 0.2488], ["H", "2i", 0.1789, 0.4953, 0.8822], ["H", "2i", 0.2047, 0.2964, 0.8396], ["H", "2i", 0.2524, 0.8989, 0.0213], ["H", "2i", 0.3225, 0.1227, 0.5201], ["H", "2i", 0.355, 0.3007, 0.6589], ["H", "2i", 0.3649, 0.628, 0.1641], ["H", "2i", 0.3587, 0.9912, 0.7068], ["H", "2i", 0.3867, 0.4487, 0.9215], ["H", "2i", 0.4063, 0.7236, 0.668], ["H", "2i", 0.4552, 0.4668, 0.2607], ["H", "2i", 0.5022, 0.2793, 0.5346], ["H", "2i", 0.5353, 0.8562, 0.1491], ["H", "2i", 0.4219, 0.9103, 0.289], ["C", "2i", 0.0311, 0.3088, 0.5362], ["C", "2i", 0.1916, 0.4105, 0.0494], ["C", "2i", 0.2262, 0.5738, 0.1522], ["C", "2i", 0.2292, 0.1307, 0.0253], ["C", "2i", 0.2438, 0.4122, 0.9148], ["C", "2i", 0.2824, 0.2962, 0.0936], ["C", "2i", 0.3049, 0.0224, 0.0694], ["C", "2i", 0.3674, 0.2489, 0.554], ["C", "2i", 0.418, 0.3446, 0.2018], ["C", "2i", 0.439, 0.0714, 0.1817], ["C", "2i", 0.4949, 0.2336, 0.2453], ["C", "2i", 0.4858, 0.0445, 0.768], ["O", "2i", 0.2959, 0.4983, 0.4968], ["S", "2i", 0.2275, 0.3293, 0.4613], ["Cl", "2i", 0.0691, 0.9659, 0.2971], ["Cl", "2i", 0.0811, 0.7417, 0.7781]], "relaxed_in": "r²SCAN+rVV10", "starting_structure": "a measured one from the Crystallography Open Database"}, "ground_state": {"method": "r²SCAN+rVV10", "program": "dft", "energy_above_hull_meV_per_atom": 117, "magnetic_order": "none"}, "notes_on_the_results": {"notes": ["Holes, whose edge lies at the zone-boundary point k = (0, 0, 0.5): 6.38 mₑ at 13° from [011], 18.5 at 4° from a and 54 at 9° from [01−1], with a harmonic mean of 13.1. Their density-of-states mass, with all bands and valleys, is 7.66 mₑ. At the edge's own wavevector, the next band lies 0.16 eV lower. Among the states within 0.1 eV of the edge, that vertical distance falls to about 0.03 eV.", "The remaining notes are on the crystal's structure and ground state.", "Its volume ends 7% smaller than in the measured structure from which it began. The calculation leaves out thermal and zero-point expansion."], "on_the_method": {"known_error": "We have no test on crystals of molecules or on bands as narrow as its electrons' and holes', whose masses depend strongly on the functional, and whose real carriers often hop as small polarons."}}, "run_times": {"this_property": ["r²SCAN+rVV10 single point with band energies, 5 runs (74 atoms, 18 k-points): from 41 s (bands at 50 k-points) to 2.5 min (bands at 320 k-points) on 16 vCPUs (Intel Xeon), summing to 7.0 min.", "BoltzTraP2, band interpolation and Boltzmann transport (74 atoms, 9 bands, 358 irreducible k-points): 3 s on 4 vCPUs (AMD EPYC).", "Together these used 1.9 vCPU-hours."]}}